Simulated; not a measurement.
{"formula": "P3N5", "space_group": "C2/c", "property": "point defect", "of": {"defect": "Si on N's site", "site": ["N", "8f", 0.1448, 0.3554, 0.9001]}, "method": {"name": "DD-RSH-CAM supercell at one k-point, with the atoms held where r²SCAN left them after a search in PBEsol, and corrected for its size", "program": "VASP 6.6.1, with our DFT code for the band gap and the permittivities, and pydefect 0.10.1 for the correction", "known_error": "Four deep acceptors' levels were 0.4 to 1.2 eV deeper than measured."}, "notes": ["The remaining notes are on the crystal's structure and ground state.", "A measured crystal that otherwise matches it is reported with a distortion to a lower symmetry, which the calculated one lacks.", "The gap in r²SCAN is typically 20 to 30% too narrow, by our tests."], "caution": "Some of these results are doubtful; see the notes after them.", "structure": {"cell": {"a": 8.132, "b": 5.862, "c": 9.183, "beta": 115.73}, "sites": [["P", "4e", 0, 0.4825, 0.25], ["P", "8f", 0.134, 0.2041, 0.0551], ["N", "4a", 0, 0, 0], ["N", "8f", 0.1315, 0.3612, 0.1914], ["N", "8f", 0.1448, 0.3554, 0.9001]], "relaxed_in": "r²SCAN", "starting_structure": "a measured one from the Crystallography Open Database"}, "values": {"host_band_gap_eV": 6.42, "stable_charges": [3, 2, 1, 0, -1], "transition_levels": [{"charges": "+3/+2", "above_valence_band_eV": 0.71, "below_conduction_band_eV": 5.71}, {"charges": "+2/+1", "above_valence_band_eV": 1.51, "below_conduction_band_eV": 4.91}, {"charges": "+1/0", "above_valence_band_eV": 1.85, "below_conduction_band_eV": 4.58}, {"charges": "0/-1", "above_valence_band_eV": 2.53, "below_conduction_band_eV": 3.89}]}, "ground_state": {"method": "r²SCAN", "program": "our DFT code", "energy_above_hull_meV_per_atom": 0, "magnetic_order": "none"}, "notes_on_the_results": {"notes": ["Charges from +3 to −1 were calculated, in a supercell of 80 atoms whose images lie 9.7 Å apart. There, at one mean-value k-point, away from Γ, VASP relaxed 16 defect structures with PBEsol, and then, with r²SCAN, the best at each charge that the defect held. A relaxation stops, often at its first step in the second functional, once it is predicted to gain under 4 meV more in the first or 8 meV in the second, and that gain is counted. One that runs out of steps may have up to 50 meV left. The size correction (after Kumagai and Oba) uses a static permittivity of 7.7 to 8.7 by axis. Of three sites it is on the one that is lowest at a charge of −1, by 0.29 and 0.57 eV in PBEsol. Its other charges were started only there, and on another site its levels may differ. Of the five sites that N has, only three were calculated.", "VASP then ran DD-RSH-CAM on five of the defect's structures and on the perfect cell, with the atoms held. Those are the states that were stable in r²SCAN or might become so, and the hybrid hasn't tested any other charge. The valence-band top is the perfect cell's highest level, moved by r²SCAN's step from its k-point to the true top, and the gap of 6.4 eV is DD-RSH-CAM's by our DFT code. DD-RSH-CAM's share of exact exchange falls from 100% at short range to 26% at long range, which is the inverse of the crystal's electronic permittivity, and is half way between at 0.4 Å.", "As the Fermi level rises through the gap, the defect's charge goes from +3 to +2, then +1, then 0, then −1. (+3/+2) lies 0.71 eV above the valence-band top and 5.71 eV below the conduction-band bottom. (+2/+1) lies 1.51 eV above the valence-band top and 4.91 eV below the conduction-band bottom. (+1/0) lies 1.85 eV above the valence-band top and 4.58 eV below the conduction-band bottom. (0/−1) lies 2.53 eV above the valence-band top and 3.89 eV below the conduction-band bottom.", "Counting from the valence-band top, the study from r²SCAN's energies, in HSE06's gap of 5.1 eV, has (+3/+2) at 0.36 eV; (+2/+1) at 0.98 eV; (+1/0) at 1.17 eV; (0/−1) at 1.72 eV. That puts (+3/+2) 4.70 eV, (+2/+1) 4.07 eV, (+1/0) 3.89 eV and (0/−1) 3.34 eV below HSE06's conduction-band bottom.", "At a charge of −1, it has 3 P at 2.13 to 2.20 Å, where N had 3 P at 1.67 to 1.71 Å, and lies 1.1 Å off the site. At a charge of 0, with one unpaired electron and 62% of the atoms' spin on one Si, it has 3 P at 2.11 to 2.16 Å, where N had 3 P at 1.67 to 1.71 Å, and lies 0.8 Å off the site. At a charge of +1, it has 1 N at 1.93 Å and 3 P at 2.14 to 2.24 Å, where N had 3 P at 1.67 to 1.71 Å, and lies 1.0 Å off the site. At a charge of +2, with one unpaired electron and 54% of the atoms' spin on two P and one N, it has 3 N at 1.89 to 1.97 Å, where N had 3 P at 1.67 to 1.71 Å (of which 3 P are now 2.89 to 3.13 Å away), and lies 2.5 Å off the site. At a charge of +3, it has 4 N at 1.86 to 2.09 Å, where N had 3 P at 1.67 to 1.71 Å (of which 3 P are now 2.68 to 2.87 Å away), and lies 2.3 Å off the site.", "At a charge of 0, DD-RSH-CAM leaves a force of 1.0 eV/Å, net of any in the perfect cell, on an atom, so that state might gain up to some tenths of an eV by relaxing.", "At a charge of +2 and +3 it has moved so far that it is really an interstitial beside a vacancy. Only the nearest neighbours are listed, so longer bonds may be left out.", "The remaining notes are on the crystal's structure and ground state.", "The crystal's relaxation began in space group Cc with 16 atoms in the primitive cell, and ended within 0.03 Å of the higher symmetry of space group C2/c."]}, "run_times": {"this_property": ["Our DFT code, r²SCAN DFPT permittivity and Born charges with their ground state (16 atoms, 50 k-points, further k-points of its own for the field's response): 10 s on 16 vCPUs (AMD EPYC).", "Our DFT code, RPA@r²SCAN dielectric matrix at one q-point with its ground state (16 atoms, 3 k-points, 823 empty bands, 150 eV screening cutoff): 19 s on 16 vCPUs (AMD EPYC).", "Our DFT code, DD-RSH-CAM single point (16 atoms, 30 k-points): 33 s on 16 vCPUs (AMD EPYC).", "Our DFT code, DD-RSH-CAM's screened stand-in single point with band energies (16 atoms, 30 k-points, bands at 2 k-points): 59 s on 16 vCPUs (AMD EPYC).", "Our DFT code, r²SCAN single point (16 atoms, 50 k-points): 17 s on 4 vCPUs (Intel Xeon).", "Our DFT code, r²SCAN single point (16 atoms, 192 k-points): 9 s on 16 vCPUs (AMD EPYC).", "Our DFT code, HSE06 single point with band energies (16 atoms, 30 k-points, bands at 2 k-points): 54 s on 16 vCPUs (AMD EPYC).", "Our DFT code, r²SCAN single point with band energies (16 atoms, 120 k-points, bands at 4 k-points): 15 s on 4 vCPUs (AMD EPYC).", "Our DFT code, r²SCAN DFPT Γ-point phonons, permittivity and Born charges with their ground state (16 atoms, 50 k-points, further k-points of its own for the field's response): 37 s on 16 vCPUs (AMD EPYC).", "pydefect, finite-size charge corrections, 21 runs: 2 to 4 s each on 4 vCPUs, summing to 58 s.", "Its runs, timed or not, include those on the perfect crystal, and the semilocal search for the defect's structures."]}}